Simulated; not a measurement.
{"formula": "Mg2Pt2Zn3", "space_group": "C2/m", "property": "optical response and colour of a metal", "method": {"name": "r²SCAN", "program": "dft", "known_error": "In our tests on 21 metals, its reflectance near 633 nm missed the measured one by 4 percentage points in the median, but by 19 to 28 in copper, TiN and AuAl₂, and in an earlier test by 38 in VN."}, "notes": ["The spectrum is that of independent particles, without local fields or spin–orbit coupling. The free electrons' damping isn't calculated, but taken as 0.1 eV. The transitions between bands are smeared by 0.1 eV, and their lifetimes, which would smooth peaks and dips, are left out.", "A reflectance is a flat surface's at normal incidence, and the colour is that of its mirror reflection in daylight. They and ε are means over polarisations. The film is free-standing and has that mean ε, and the sunlight is AM1.5G. The sphere is far smaller than the wavelength, and a value for a range is a mean over photon energy.", "The lowest plasmon is taken as the first energy at which ε₁ rises through zero with an ε₂ under 2, or under 5 if that zero is sharp. The strongest peak of energy loss can lie far higher. Over 8 eV ε₁ often grazes zero, so the plasmon can be many eV wide, and another zero could have counted. Its energy hasn't been tested against measurement."], "values": {"unscreened_plasma_energy_of_free_electrons_eV": 6.78, "least_unscreened_plasma_energy_over_polarisations_eV": 5.82, "polarisation_of_plasmon_and_onset": "in the direction in which the crystal conducts best", "lowest_plasmon_eV": 11.79, "interband_onset_eV": null, "reflectance_percent": {"450 nm": 56, "550 nm": 73, "633 nm": 77, "650 nm": 78}, "permittivity_at_633_nm": {"ε1": -16, "ε2": 9.9}, "interband_ε2": {"0.5 eV": 83, "0.75 eV": 53, "1 eV": 37, "1.25 eV": 23, "1.5 eV": 15, "2 eV": 9.0, "3 eV": 7.6, "5 eV": 4.9}, "plasmonic_quality_−ε1/ε2_at_633_nm": 1.6, "colour_CIELAB": {"L*": 88, "a*": -1, "b*": 14, "C*": 14}, "sunlight_absorbed_by_an_opaque_piece_percent": 23, "daylight_through_a_10_nm_film_percent": 38, "width_of_hyperbolic_range_eV": 0.0, "absorption_of_a_small_sphere_in_water_um2_per_um3": {"400 to 700 nm": 25, "700 to 1350 nm": 2.7}, "mean_interband_ε2_from_800_to_2500_nm": 39}, "structure": {"cell": {"a": 9.206, "b": 4.102, "c": 6.525, "beta": 110.68}, "sites": [["Mg", "4i", 0.3509, 0, 0.216], ["Pt", "4i", 0.3557, 0, 0.7956], ["Zn", "2a", 0, 0, 0], ["Zn", "4i", 0.1239, 0, 0.4422]], "relaxed_in": "r²SCAN", "starting_structure": "a calculated one from the Alexandria database"}, "ground_state": {"method": "r²SCAN", "program": "dft", "energy_above_hull_meV_per_atom": 37, "magnetic_order": "none"}, "notes_on_the_results": {"notes": ["The free electrons' plasma energy is 6.78 eV (7.3 along b, 7.1 at 37° from c and 5.8 at 16° from a). The plasmon is given for light polarised in the direction in which the crystal conducts best. With the transitions between bands, the lowest plasmon lies at 11.79 eV, where that polarisation's ε₁ rises through zero and ε₂, with the free electrons' part, is 1.5.", "Up to 8 eV, the mean ε₂ of the transitions between bands has a local peak of 8.3 at 3.2 eV. For light polarised in the direction in which the crystal conducts best, the ε₂ of the transitions between bands is already over 1 at 0.3 eV, the lowest energy that is looked at, so no onset is given. A clear window, in which it stays under 1 just above the plasmon, is looked for only where the plasmon lies under 5 eV.", "At 633 nm, by axis, ε is −20 + 9.2i along b, −16 + 10i at 50° from c and −11 + 10i at 30° from a. Depending on the polarisation, the reflectance runs from 70 to 84%, a contrast of 14 points.", "The absorption of a small sphere of it in water has no strong, clear peak between 0.5 and 5 eV, but rises to 105 μm² per μm³ by 5 eV. The sphere's plasmon needs ε₁ near −3.5 and a small ε₂.", "From 7.45 eV to 7.79 eV, ε₁ is negative for one polarisation and positive for another, and that is the widest of several such stretches. But to count as hyperbolic it has to be larger in size than ε₂ in both, and no such range is 0.05 eV wide. Within that stretch it comes nearest at 7.60 eV, where ε is −0.22 + 2.9i perpendicular to the ab plane and 0.12 + 3.1i along a."]}, "run_times": {"this_property": ["r²SCAN single point with independent-particle optics (7 atoms, 576 k-points, 93 bands, k·p interpolation between the k-points): 2.4 min on 4 vCPUs (AMD EPYC)."]}}